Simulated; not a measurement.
{"title": "Diffusion of Mn through HfC, as an interstitial", "series": ["Guests in HfC, between the sites", "Mn in conducting carbides, between the sites"], "method": "Plane-wave PAW DFT in our DFT code, in a neutral periodic cell of the ideal crystal, of fixed size, at 0 K, with no zero-point energy or spin–orbit coupling. The learned potential PET-OMat-S 1.0 proposed starting structures, and gives none of the values. r²SCAN relaxed them with quicker settings: a 2×2×2 k-mesh, a smearing of 0.2 eV, coarser grids, larger cores for a host's late metals, and plane waves that fade out around 390 eV. r²SCAN's energies are single points at those structures, on a 5×5×5 mesh (interpolated from a coarser one) with that cutoff at 510 eV and a search for lower electronic and magnetic states, and are extrapolated from a smearing of 0.1 eV to none. PBEsol, RPBE and optB86b-vdW gave single points on the coarse mesh, with spin only where r²SCAN has moments and with those structures stretched to each one's own lattice, and take r²SCAN's correction for the mesh.", "search": "The potential found 5 forms and tried 14 paths between them. r²SCAN then made 9 relaxations, screened the saddles that could matter by single points, and made 1 climbing-image elastic band, from bent starts. No saddle's vibrations were calculated. The search lets the guest push out a host atom that stays near, but adds no other defect to the ideal crystal. This is diffusion through the perfect lattice, while in a real film grain boundaries are often much faster.", "definitions": "The migration barrier is the highest saddle of the lowest path found on which the guest can travel without end, over the defect's lowest form. The highest saddle over the guest's own element is the solution energy plus the barrier. The guest comes from face-centred cubic Mn (not the measured α phase), begun antiferromagnetic, whose atoms' moments, in μB, are 3.7 in r²SCAN, 0.8 in PBEsol, 2.1 in RPBE and 1.3 in optB86b-vdW. The host's formation energy takes its carbon from diamond. A relaxation volume is by how much the defect would swell a free crystal, and directions are on the conventional cell's three axes.", "known_errors": "Interstitials' barriers in compounds haven't been checked against measurements. In tests, a final mesh 1.6 times as dense moved 9 barriers by 0.01 eV on average (0.4% of their size, and 0.03 eV at most), and 21 vacancies' formation energies by 0.03 eV on average (1.4% of their size, and 0.13 eV at most). Cells of twice the size moved 14 barriers by 0.09 eV on average (3.0% of their size, and 0.39 eV at most), and 12 vacancies' formation energies by 0.07 eV on average (2.3% of their size, and 0.29 eV at most). VASP in our DFT code's place moved 7 barriers by 0.01 eV on average (0.3% of their size, and 0.02 eV at most), and 4 vacancies' formation energies by 0.01 eV on average (0.3% of their size, and 0.02 eV at most). The search can miss a lower path or form. Of 53 routes that a test searched again, twice as hard and with other potentials, 4 ended with a saddle or a resting form over 0.1 eV lower, and 2 with one that much higher, by up to 23% of the barrier. ", "host": {"name": "HfC", "structure": "rock salt", "space_group": "Fm-3m (225)", "r²SCAN lattice constants, Å": [4.641, 4.641, 4.641], "r²SCAN bulk modulus, GPa": 245, "supercell": "128 sites, at least 13.13 Å from their images", "formation energy, eV per atom": {"r²SCAN": -1.14, "PBEsol": -1.0, "RPBE": -0.97, "optB86b-vdW": -1.05}, "r²SCAN mean Bader charges, e": {"Hf": 2.07, "C": -2.07}, "r²SCAN chemical potentials, in eV from the pure elements'": {"Hf-rich (where C vacancies cost nothing)": {"Hf": -0.84, "C": -1.44}, "C-rich": {"Hf": -2.28, "C": 0.0}}}, "values": {"migration barrier, eV": {"r²SCAN": 1.45, "PBEsol": 1.03, "RPBE": 1.21, "optB86b-vdW": 1.03}, "solution energy, eV": {"r²SCAN": 6.47, "PBEsol": 6.58, "RPBE": 6.26, "optB86b-vdW": 6.51}, "highest saddle over the guest's own element, eV": {"r²SCAN": 7.92, "PBEsol": 7.61, "RPBE": 7.46, "optB86b-vdW": 7.54}, "directions": "That barrier is for travel in all three dimensions.", "agreement": "r²SCAN, PBEsol, RPBE and optB86b-vdW put the migration barrier from 1.03 to 1.45 eV, a spread of 29% of r²SCAN's value."}, "rates": {"about": "Each is log₁₀ of a rate in s⁻¹, as ν exp(−E/kT) with that functional's energy. ν is 4.9 THz, the frequency in a sine-shaped well of the limiting hop's r²SCAN height, length and mass. That leaves out the entropy and the number of equivalent hops, which can add two or more decades, and an error of 0.1 eV is 0.75 decades at 400 °C.", "one interstitial's passages over the highest saddle": {"100 °C": {"r²SCAN": -6.9, "PBEsol": -1.2, "RPBE": -3.6, "optB86b-vdW": -1.3}, "400 °C": {"r²SCAN": 1.8, "PBEsol": 5.0, "RPBE": 3.7, "optB86b-vdW": 4.9}, "800 °C": {"r²SCAN": 5.9, "PBEsol": 7.8, "RPBE": 7.0, "optB86b-vdW": 7.8}}}, "the lowest form, in r²SCAN": {"form": "The guest lies off the sites, 2.0 Å from the nearest.", "guest's nearest atoms' distances, Å": {"C": [1.95, 1.95, 1.95, 1.96], "Hf": [2.36, 2.36, 2.36, 2.36]}, "guest's Bader charge, e": 0.65, "guest's Bader volume, Å³": 8.1, "guest's moment, μB": 2.34, "relaxation volume, Å³": 18.7, "atoms around the guest (x y z from it, Å)": "C -1.13 1.13 1.13; C 1.13 -1.13 1.13; C 1.13 1.13 -1.13; C -1.13 -1.13 -1.13; Hf -1.37 1.35 -1.37; Hf -1.37 -1.37 1.36; Hf 1.36 -1.37 -1.37; Hf 1.36 1.36 1.36"}, "the highest saddle, in r²SCAN": {"on a hop in which": "the guest moves 2.31 Å", "guest's nearest atoms' distances, Å": {"C": [1.85, 1.85], "Hf": [2.17, 2.18]}, "guest's Bader charge, e": 0.4, "guest's Bader volume, Å³": 9.6, "guest's moment, μB": 2.19, "relaxation volume, Å³": 19.3, "guest's moment in the other methods, μB": {"PBEsol": 0.0, "RPBE": 1.09, "optB86b-vdW": 0.0}, "atoms around the guest (x y z from it, Å)": "C -1.30 0.00 1.32; C 1.32 0.00 -1.30; Hf -1.53 0.00 -1.53; Hf 1.54 0.01 1.54; C -1.18 2.26 -1.18; C -1.17 -2.26 -1.17; C 1.20 -2.26 1.20; C 1.20 2.27 1.20; Hf -1.17 -2.30 1.19; Hf 1.19 -2.30 -1.17; Hf -1.17 2.30 1.19; Hf 1.19 2.30 -1.17"}, "path": {"about": "Energies here are r²SCAN's with the quicker settings, over form A, which is the lowest with the final ones. These hops can be repeated without end, and each round advances the guest by 1.64 Å along [0 1 -1] on average.", "forms": {"A": {"energy, eV": 0.0, "form": "The guest lies off the sites, 2.0 Å from the nearest."}}, "hops": [{"from": "A", "to": "A", "in which": "the guest moves 2.31 Å", "top, eV": 1.47}]}, "run_times": ["r²SCAN relaxation of the perfect supercell, in our DFT code (128 atoms): 133 s on 16 vCPUs (AMD EPYC).", "r²SCAN single points at the full cutoff, on the fine mesh with a search for lower electronic states, and on the coarse mesh, in our DFT code (128 atoms): 768 s on 32 vCPUs (AMD EPYC).", "single points in PBEsol, RPBE, optB86b-vdW, in our DFT code (128 atoms): 260 s on 8 vCPUs (AMD EPYC).", "relaxations of a reference crystal or molecule in each functional, in our DFT code, 8 runs (2 to 8 atoms): 5 to 33 s each on 8 vCPUs (AMD EPYC).", "a search for forms and paths with the learned potential PET-OMat-S 1.0, which only proposes structures (129 atoms): 631 s on 8 vCPUs (AMD EPYC).", "a stretch of the search for the lowest path, which is many r²SCAN relaxations and elastic bands, in our DFT code (129 atoms): 166 s on one H100.", "r²SCAN single points at the full cutoff, on the fine mesh with a search for lower electronic states, and on the coarse mesh, in our DFT code, 2 runs (129 atoms): 44 to 46 s each on one H100.", "single points in PBEsol, RPBE, optB86b-vdW, in our DFT code (129 atoms): 82 s on one H100."]}